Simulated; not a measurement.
{"formula": "MgPdSb", "space_group": "F-43m", "property": "electron–phonon coupling and superconductivity", "method": {"name": "Harmonic phonons and their coupling to the electrons by linear response in PBEsol, with spin–orbit coupling, and then the isotropic Eliashberg equations, with an assumed μ* of 0.13, the conventional value (arXiv:cond-mat/9604124), which we take at the phonons' root mean square energy", "program": "dft", "known_error": "In our tests on 11 heavy superconductors it gave 0.4 to 3.4 times the measured transition temperatures, and typically 0.8 times."}, "notes": ["The mesh of phonons stands for a supercell 13 Å wide. The electrons' smearing of 0.4 eV, with which the phonons were calculated, can hide a weak charge-density wave. For the sums over the Fermi surface, the phonons and their coupling were interpolated onto a much denser mesh.", "A transition temperature of zero means that none was found down to 0.1 K.", "It's in PBEsol since we don't run r²SCAN's linear response with spin–orbit coupling."], "caution": "Some of these results are doubtful; see the notes after them.", "structure": {"cell": {"a": 6.295}, "sites": [["Mg", "4a", 0, 0, 0], ["Pd", "4c", 0.25, 0.25, 0.25], ["Sb", "4b", 0.5, 0.5, 0.5]], "relaxed_in": "r²SCAN", "starting_structure": "a calculated one from the Materials Project"}, "values": {"electron_phonon_coupling_lambda": 0.34, "lambda_by_the_element_that_moves": {"Mg": 0.06, "Pd": 0.14, "Sb": 0.14}, "three_lowest_branches_share_of_lambda_percent": 52, "most_strongly_coupled_share_of_the_zone_that_gives_half_of_lambda_percent": 37, "superconducting_temperature_K": 0.0, "superconducting_temperature_at_other_mu_star_K": {"0.10": 0.17, "0.16": 0}, "superconducting_temperature_anisotropic_K": 0.0, "sommerfeld_coefficient_with_phonon_enhancement_mJ_per_K2_per_mol_of_formula_units": 3.9, "states_of_both_spins_at_fermi_level_per_eV_per_atom": 0.41, "plasma_energy_eV": 6.0, "root_mean_square_fermi_speed_1e6_m_per_s": 0.82, "coupling_weighted_logarithmic_mean_phonon_energy_meV": 13, "coupling_weighted_root_mean_square_phonon_energy_meV": 16, "lambda_times_mean_square_phonon_energy_meV2": 91, "phonon_energy_below_which_half_of_lambda_lies_meV": 14, "highest_phonon_energy_meV": 29}, "ground_state": {"method": "r²SCAN", "program": "dft", "energy_above_hull_meV_per_atom": 0, "magnetic_order": "none"}, "notes_on_the_results": {"notes": ["The values aren't for the structure given, but for the one to which it relaxes again in PBEsol without spin–orbit coupling, where its volume is 1.3% smaller.", "With an eighth of the points on the mesh for the Fermi surface, λ comes out within 1%. The full mesh's density of states is within 3% of the converged one. The phonons' own mesh wasn't refined. The phonons were calculated directly at none of the wavevectors that would double the primitive cell, so an instability there could be missed."]}, "run_times": {"this_property": ["PBEsol single point (3 atoms, 5×5×5 k-mesh): 3 s on 4 vCPUs (Intel Xeon).", "PBEsol relaxation, 2 runs (3 atoms): 7 s (9×9×9 k-mesh, 5 steps) and 10 s (15×15×15 k-mesh, 4 steps) on 4 vCPUs (Intel Xeon).", "PBEsol+SOC DFPT electron–phonon coupling with its ground state, Boltzmann resistivity and Eliashberg equations (3 atoms, 9×9×9 k-mesh, 3×3×3 q-mesh, 22×22×22 fine k- and q-mesh): 11 min on 60 vCPUs (Intel Xeon).", "Together these used 11 vCPU-hours."]}}